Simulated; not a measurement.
{"formula": "Sr2ZnP2", "space_group": "Cmc2_1", "property": "point defect", "of": {"defect": "Al on Zn's site"}, "method": {"name": "r²SCAN+rVV10 supercell at one k-point, searched from several starting structures in PBEsol, corrected for its size, and set against HSE06's band edges", "program": "VASP 6.6.1, with our DFT code for the band edges and the permittivity, and pydefect 0.10.1 for the correction"}, "notes": ["Charges from +1 to −1 were calculated, in a supercell of 50 atoms whose images lie 11.1 Å apart. There, at one mean-value k-point, away from Γ, VASP relaxed eleven defect structures with PBEsol, and then, with r²SCAN+rVV10, the best at each charge that the defect held. A relaxation stops, often at its first step in the second functional, once it is predicted to gain under 4 meV more in the first or 8 meV in the second, and that gain is counted. One that runs out of steps may have up to 50 meV left. The size correction (after Kumagai and Oba) uses a static permittivity of 14.3 to 18.2 by axis.", "Only the nearest neighbours are listed, so longer bonds may be left out.", "The remaining notes are on the crystal's structure and ground state.", "The gap in r²SCAN+rVV10 is typically 20 to 30% too narrow, by our tests."], "structure": {"cell": {"a": 4.197, "b": 16.093, "c": 7.395}, "sites": [["Sr", "4a", 0, 0.0348, 0], ["Sr", "4a", 0, 0.2064, 0.3281], ["Zn", "4a", 0, 0.4054, 0.1412], ["P", "4a", 0, 0.165, 0.7215], ["P", "4a", 0, 0.4385, 0.7982]], "relaxed_in": "r²SCAN+rVV10", "starting_structure": "a calculated one from the Alexandria database"}, "values": {"host_band_gap_eV": 1.54, "stable_charges": [1, 0], "transition_levels": [{"charges": "+1/0", "above_valence_band_eV": 1.52, "below_conduction_band_eV": 0.02, "kind": "shallow donor"}], "formation_energy_with_fermi_level_at_valence_band_top_eV": {"+1": -0.43, "0": 1.09, "-1": 2.98}, "formation_energy_with_fermi_level_in_mid_gap_eV": 0.34, "growth_for_these_energies": {"favours_the_defect": "most", "chemical_potentials_from_elements_at_0_K_eV": {"Al": -0.63, "Zn": -0.12}, "in_equilibrium_with": ["solid Sr₄Zn₅₁ from the Materials Project", "solid Sr₃AlP₃ (structure by analogy)", "solid Sr₃Al₂P₄ from the Materials Project"]}}, "ground_state": {"method": "r²SCAN+rVV10", "program": "our DFT code", "energy_above_hull_meV_per_atom": 0, "magnetic_order": "none"}, "notes_on_the_results": {"notes": ["Aligned by the mean electrostatic potential, HSE06's valence-band top lies 0.28 eV below r²SCAN+rVV10's, and its conduction-band bottom 0.13 eV above r²SCAN+rVV10's, whose gap is 1.13 eV with the supercell's settings. Unless it is said below, a deep level stays put while those edges move, so its depth changes by that edge's shift.", "The level (+1/0) is shallow: no deeper state of its electron was found by a search that began in PBEsol, and a hydrogen-like model with a calculated band mass of 0.36 free-electron masses binds it by roughly 0.018 eV. No negative state was found to be stable in the gap (though the crossing (+1/−1) lies only 0.16 eV inside the conduction band).", "At a charge of +1, it has 4 P at 2.42 to 2.56 Å, where Zn had 4 P at 2.46 to 2.77 Å.", "At a charge of −1 it or the atoms near it can rearrange, but the best such structure that was found misses being stable by 0.34 eV where it comes nearest: it has 3 P at 2.34 to 2.41 Å, where Zn had 4 P at 2.46 to 2.77 Å (of which 1 P is now 3.71 Å away), and lies 0.8 Å off the site.", "At a charge of −1 the extra electrons spread widely from each of the search's usual starting structures that settled in PBEsol, whose conduction band lies too low. So four distorted starting structures were relaxed again at a k-point where that band lies 0.22 eV higher. The lowest structure that kept those electrons localised was relaxed in r²SCAN+rVV10 at the usual k-point, and kept them there too.", "With the Fermi level less than 0.43 eV above the valence-band top its energy is below zero, so it would form until it had pushed the Fermi level back."], "on_the_method": {"known_error": "Twenty donors' levels were 0.15 eV from measured ones on average, but the seven deeper than 0.1 eV were 0.4 off and the worst 1.4; formation energies were 0.5 eV off for Schottky and Frenkel pairs, nearly all in halides, and a like calculation of neutral oxygen vacancies was 0.8 eV off."}}, "run_times": {"this_property": ["Our DFT code, r²SCAN single point, 2 runs (10 atoms): 15 s (160 k-points) and 18 s (48 k-points) on 4 vCPUs (AMD EPYC).", "Our DFT code, r²SCAN single point with band energies, 2 runs (10 atoms, 48 k-points): 11 s (bands at 8 k-points) and 24 s (bands at 66 k-points) on 4 vCPUs (AMD EPYC).", "Our DFT code, HSE06 single point (10 atoms, 80 k-points): 48 s on 16 vCPUs (AMD EPYC).", "Our DFT code, r²SCAN single point with band energies (10 atoms, 80 k-points, bands at 4 k-points): 19 s on 4 vCPUs (Intel Xeon).", "Our DFT code, r²SCAN DFPT Γ-point phonons, permittivity and Born charges with their ground state (10 atoms, 120 k-points, 540-point k-mesh for the density and further k-points of its own for the field's response): 68 s on 16 vCPUs (AMD EPYC).", "pydefect, finite-size charge corrections, 11 runs: 1 to 3 s each on 4 vCPUs, summing to 23 s.", "Its runs, timed or not, include those on the perfect crystal, and any on an element, but not those behind its hull of competing phases."]}}